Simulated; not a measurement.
{"formula": "Sr8Cu3In4N5", "space_group": "Immm", "property": "Seebeck coefficient against doping and temperature", "of": {"carriers": "holes"}, "method": {"name": "Boltzmann equation at a constant relaxation time, on HSE06's bands with spin–orbit coupling, as our own script fitted them to its levels and r²SCAN's", "program": "The DFT code and BoltzTraP2 26.3.1", "known_error": "In our tests on five undoped semimetals at 300 K, it had the wrong sign in two, and missed the measured coefficients by 8 to 79 μV/K, while it gave another, Fe₂VAl, a false gap of about 1 eV. In later tests with the DFT code on ScAs and WSi₂, whose bands overlap by over 1 eV, it had the right signs, and missed their small coefficients by up to 7 μV/K. Our only test on a doped crystal whose bands overlap by over 0.1 eV in r²SCAN was Cu₃SbSe₄, which is really a semiconductor, and there it missed measured coefficients by up to 370 μV/K."}, "notes": ["Each mass is that of one parabolic band with as many holes and the same conductivity or Seebeck coefficient. Those are of the holes alone, and count the undoped crystal's own among them. The Seebeck mass is null where no such band was found.", "While one sign of carrier conducts, the coefficient depends on how the relaxation time changes with energy, and not on its length. The second set of values has scattering in proportion to the density of states, which in doped crystals missed measurements by more, nearly always falling short, and sometimes had the wrong sign. Among undoped semimetals it had the measured sign in CoSi, NbP, NbAs, TaAs and ScAs, but on r²SCAN's bands not in Fe₂VAl.", "Doping only moves the Fermi level in the static crystal's bands, which is crude at 10²¹ per cm³. Phonon drag and polarons are left out, and whether the crystal can be so doped or so heated isn't calculated."], "caution": "Some of these results are doubtful; see the notes after them.", "values": {"seebeck_coefficient_microvolt_per_K": null}, "structure": {"cell": {"a": 3.819, "b": 12.393, "c": 18.948}, "sites": [["Sr", "8l", 0, 0.3482, 0.4019], ["Sr", "8l", 0, 0.352, 0.2109], ["Cu", "2a", 0, 0, 0], ["Cu", "4i", 0, 0, 0.1924], ["In", "4g", 0, 0.35, 0], ["In", "4i", 0, 0, 0.4177], ["N", "2b", 0, 0.5, 0.5], ["N", "8l", 0, 0.1506, 0.1944]], "relaxed_in": "r²SCAN", "starting_structure": "a measured one from the Crystallography Open Database"}, "ground_state": {"method": "r²SCAN", "program": "dft", "energy_above_hull_meV_per_atom": 0, "magnetic_order": "none"}, "notes_on_the_results": {"notes": ["The interpolation misses further points by about 13 meV, which is more than our check allows. So the figures are only a guide, and aren't counted as this crystal's values.", "The bands are r²SCAN's, corrected by a fit to HSE06's own levels at 48 k-points. Near the edges the fit misses a point that is left out of it by about 18 meV, on average.", "The bands have an overlap of 1.24 eV, against an overlap of 1.08 eV in r²SCAN with spin–orbit coupling. A narrow gap or an overlap can change much with the method, and these results with it. HSE06 was made self-consistent on a thin k-mesh, which can widen a narrow gap by about 0.05 eV.", "Within 0.3 eV of their top, the valence bands have maxima at the zone-boundary point k = (0, 0, 1) (one valley). Here k is in the reciprocal axes of the conventional cell. Valleys with a barrier of under 15 meV between them count as one.", "BoltzTraP2 interpolated the bands from 643 k-points that symmetry leaves distinct, and misses further points in and around the overlap by about 13 meV.", "If the real crystal has a gap, even HSE06 may leave it too narrow or closed, since the structure was relaxed without one, which can move the bonds that set it.", "The undoped crystal's own electrons and holes change the coefficient by 10 μV/K or more up to 10²¹ per cm³ at 300 K, up to 10²⁰ at 600 K and up to 10²¹ at 900 K, and the second set's often at heavier doping and lower temperature too. Those values, of which some even have their sign reversed, hang on the overlap, and on giving electrons and holes the same relaxation time.", "The undoped values hang on the overlap, and the coefficient above all on the assumption that electrons and holes have the same relaxation time.", "The values without an axis are for grains of all orientations side by side. It can conduct under 5% as well along b and along c as it does at best, so the coefficient there is of little use, and a few carriers of the other sign can set it.", "The highest power factor is sought among the dopings of 10¹⁷ to 10²¹ per cm³ that give the coefficient the carriers' own sign, and leave the Fermi level within 0.5 eV of the overlap. At 300, 600 and 900 K it is still rising at one of those limits. At 300, 600 and 900 K its coefficient is under 100 μV/K in size, so the carriers' own conduction of heat would leave a poor thermoelectric."]}, "run_times": {"this_property": ["r²SCAN+SOC single point with band energies, 16 runs (20 atoms, 144 k-points): from 39 s (bands at 6 k-points) to 2.4 min (bands at 68 k-points) on 16 vCPUs (AMD EPYC), summing to 24 min.", "Gaussian-process model of a hybrid's correction to the bands, 4 runs: 1 to 2 s each on 4 vCPUs (AMD EPYC), summing to 7 s.", "HSE06+SOC single point with band energies, 7 runs (20 atoms, 12 k-points, bands at 6 k-points, light settings): 66 s to 1.8 min each on 32 vCPUs (AMD EPYC), summing to 11 min.", "BoltzTraP2, band interpolation and Boltzmann transport (20 atoms, 18 bands, 643 irreducible k-points): 10 s on 4 vCPUs (AMD EPYC).", "BoltzTraP2, band interpolation and search for valleys (20 atoms, 18 bands, 643 irreducible k-points): 7 s on 4 vCPUs (AMD EPYC).", "Together these used 12 vCPU-hours."]}}